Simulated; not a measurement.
{"formula": "YbPO4", "space_group": "I4_1/amd", "property": "a calculation that gave no result", "of": "the electronic and static permittivities, Born charges and optical vibrations at Γ", "method": {"name": "the dielectric response, starting from the crystal as relaxed in B3LYP", "program": "our DFT code", "in_general": "Perturbation theory gives the electronic permittivity and, except in most magnets, the Born charges. Where it can't take the ground state's functional, another stands in. Harmonic vibrations give the ions' part. Against measurements, r²SCAN's electronic permittivity was typically 5% off (HSE06's 2%), at worst 31% high or 66% low, and the top frequency 3%. Across 120 crystals, r²SCAN's static permittivity was typically 4% off below 20, and 21% above. Our DFT code gives the electrons' response and force constants. A repeat uses VASP. Our own scripts take slopes where runs give only forces or Berry phases, impose symmetry and sum rules, find the modes, and apply Gonze and Lee's formulas."}, "notes": ["Its times may leave out other runs that it had begun."], "structure": {"origin_choice": 2, "cell": {"a": 6.886, "c": 6.021}, "sites": [["Yb", "4a", 0, 0.75, 0.125], ["P", "4b", 0, 0.25, 0.375], ["O", "16h", 0, 0.0754, 0.2145]], "relaxed_in": "B3LYP", "starting_structure": "a measured one from the Crystallography Open Database"}, "notes_on_the_results": {"notes": ["The electrons, or their response, did not reach self-consistency."]}, "run_times": {"this_calculation": ["Our DFT code, B3LYP DFPT Γ-point phonons with their ground state, stopped by an error, 2 runs (24 atoms, 18 k-points, spin-polarised): 9.3 to 26 min each on 32 vCPUs."]}}